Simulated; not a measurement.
{"what": "The passage of one V atom through monolayer 1H-MoTe₂ with one Mo vacancy.", "series": ["Metals through monolayer 1H-MoTe₂ with one Mo vacancy (the metal changes)", "V through openings in monolayer 1H-MoTe₂ (the opening changes)", "V through sheets with one metal vacancy (the sheet changes)"], "method": "Plane-wave PAW DFT in our DFT code, with a smooth cutoff about 450 eV, Gaussian smearing of 0.01 eV, a dipole correction and a search for lower electronic states at each minimum and top. Structures, and every value that names no other method, are from r²SCAN+rVV10 on Γ alone, at its own lattice constant. The values of HSE06+rVV10, rev-vdW-DF2, RPBE are single points at those structures, and not their own minima or saddles. HSE06's rVV10 has our DFT code's own fitted damping. RPBE has no dispersion. Each value under energies includes the change that r²SCAN+rVV10 gave on a Γ-centred 3×3 k-mesh. The periodic cell is neutral, with one guest, and the sheet free-standing, with no substrate, metal film or field. Energies are static, with no zero-point or thermal terms, and with collinear spin and no spin–orbit coupling.", "search": "The learned potential PET-MAD-S 1.6 proposed the structures: it dropped the atom on up to ten spots of each face (or of one, where they're alike) and put it at 16 random places in the sheet, all within 2.6 Å of the defect's middle, and relaxed 1 way through, of which 1 had its minima relaxed in DFT. The minima and tops given here were then relaxed in r²SCAN+rVV10, with every atom free and the cell fixed, the tops by a climbing elastic band. The atom was also dropped into the widest channel, and straight over the potential's best landing, in r²SCAN+rVV10 itself. The path is the lowest over all those hops, which may be joined through copies by symmetry. Hops that looked far lower than the highest weren't climbed. No path was tried on which the atom stays behind in place of one of the sheet's, so a lower route may exist.", "lab_check": "The barriers are unchecked, as we found no measured one for a metal's passage through a known opening. Against related measurements, mostly on supported sheets or bulk crystals, r²SCAN+rVV10 missed two of our marks. Taking a top under the free atom's energy plus 0.3 eV as passable, it gave 4 of 5 reported outcomes (3 of them inferred with DFT's help), but not the only one that was blocked, Au at bilayer silica. For K on graphene it gave a binding 46% (0.46 eV) stronger, and a height just over 7% lower, than those on graphite, against marks of 25% and 7%. It met our marks on 6 bond lengths in graphene's holes (1.2% off on average; 4 are EXAFS fits of N-doped carbon powders) and on adatoms' sites and magnetism (5 of 6 right, but not Co's site).", "known_errors": "The search can miss a lower path or minimum. A second one, with other random starts and twice the effort, moved 5 of 58 random cases' barriers by over 0.1 eV: one down by 0.4 eV (53%), and four up by 8 to 14%. Another learned potential led DFT to a barrier over 0.1 eV lower in 2 of 27 (by 4 to 5%), and to such a deeper minimum in 1 of 28 (by 7% of its binding). Cells about twice as large moved 10 barriers by 0.05 eV on average (1.5% of their mean, but 45% of the smallest), and their binding energies by up to 7%, though the cases that depend most on the k-mesh weren't among them. In 4 cases VASP, on the same structures, differed by up to 0.02 eV in the barrier (at most 8%) and up to 0.13 eV in the binding energy (29% of that one).", "definitions": "A minimum counts if the guest has pulled none of the sheet's atoms from its place and lies within 3.4 Å of the defect's axis, or else only where no other was found. A landing is the lowest such one that an atom dropped from that side relaxed into, which can lie within the sheet, or at which the proposed paths stopped at over 2.3 Å from the middle on that side, if the way from there has the same top. A barrier is the path's top over that landing, so it leaves out the energy to get away again afterwards. The binding energy is the free atom's and the empty sheet's, less that of the deepest minimum that counts, which needn't lie on the path. A height is over the sheet's middle plane, as that lies about the atom. The solid metal is bcc V.", "empty_sheet": {"cell": "Te42Mo20", "unstrained_lattice_constant_A": 3.54, "faces_are_alike": true, "widest_straight_channel_radius_to_the_nuclei_A": 2.06, "cell_moment_muB": {"r²SCAN+rVV10": 4.0, "HSE06+rVV10": 4.0, "rev-vdW-DF2": 4.0, "RPBE": 4.0}, "highest_filled_and_lowest_empty_level_from_the_upper_vacuum_eV": {"r²SCAN+rVV10": [-4.87, -4.43], "HSE06+rVV10": [-5.09, -4.28]}, "about": "This is the lowest form that was found from starts near the plain cut. One whose atoms have hopped to other sites could be lower.", "largest_move_as_the_opening_relaxed_A": 0.32}, "free_atom_moment_muB": {"r²SCAN+rVV10": 5.0, "HSE06+rVV10": 5.0, "rev-vdW-DF2": 5.0, "RPBE": 5.0}, "outcome": "A trap lies on the path, out of which the atom has to climb about 6.0 eV in r²SCAN+rVV10, more than the barrier from above. In r²SCAN+rVV10 the opening holds the atom 6.9 eV more tightly than the perfect sheet does, so getting away costs more than passing.", "energies": {"barrier_from_above_eV": {"r²SCAN+rVV10": 0.07, "HSE06+rVV10": 0.12, "rev-vdW-DF2": 0.0, "RPBE": 0.01}, "binding_energy_eV": {"r²SCAN+rVV10": 8.71, "HSE06+rVV10": 8.14, "rev-vdW-DF2": 9.23, "RPBE": 8.47}, "top_over_the_free_atom_eV": {"r²SCAN+rVV10": -2.65, "HSE06+rVV10": -2.56, "rev-vdW-DF2": -2.71, "RPBE": -2.2}, "top_over_the_deepest_minimum_eV": {"r²SCAN+rVV10": 6.06, "HSE06+rVV10": 5.57, "rev-vdW-DF2": 6.53, "RPBE": 6.27}, "deepest_minimum_over_the_solid_metal_eV": {"r²SCAN+rVV10": -3.79}, "top_over_the_solid_metal_eV": {"r²SCAN+rVV10": 2.27}, "deepest_minimum_over_an_adatom_on_the_perfect_sheet_eV": {"r²SCAN+rVV10": -6.86, "HSE06+rVV10": -6.49, "rev-vdW-DF2": -7.22, "RPBE": -7.0}, "top_over_an_adatom_on_the_perfect_sheet_eV": {"r²SCAN+rVV10": -0.8, "HSE06+rVV10": -0.92, "rev-vdW-DF2": -0.69, "RPBE": -0.73}}, "agreement": {"barrier_from_above": "The 4 functionals span 0.12 eV, and agree on the sign.", "binding_energy": "The 4 functionals span 1.09 eV (13% of r²SCAN+rVV10's value), and agree on the sign.", "top_over_the_free_atom": "The 4 functionals span 0.51 eV (19% of r²SCAN+rVV10's value), and agree on the sign."}, "landing_from_above": {"height_A": 3.25, "nearest_neighbours_A": {"Te": [2.6, 2.61, 2.73]}, "guest_hirshfeld_moment_muB": 2.95, "guest_bader_charge_e": 0.95, "largest_move_of_a_sheet_atom_A": 0.66, "cell_moment_muB": {"r²SCAN+rVV10": 5.0, "HSE06+rVV10": 5.0, "rev-vdW-DF2": 5.0, "RPBE": 5.0}, "highest_filled_and_lowest_empty_level_from_the_upper_vacuum_eV": {"r²SCAN+rVV10": [-4.52, -4.13], "HSE06+rVV10": [-4.76, -4.06]}}, "deepest_minimum": {"height_A": -0.0, "nearest_neighbours_A": {"Te": [2.67, 2.67, 2.7, 2.7, 2.7, 2.7]}, "guest_hirshfeld_moment_muB": 0.8, "guest_bader_charge_e": 1.1, "largest_move_of_a_sheet_atom_A": 0.3, "cell_moment_muB": {"r²SCAN+rVV10": 1.0, "HSE06+rVV10": 1.0, "rev-vdW-DF2": 1.0, "RPBE": 1.0}, "highest_filled_and_lowest_empty_level_from_the_upper_vacuum_eV": {"r²SCAN+rVV10": [-5.05, -4.82], "HSE06+rVV10": [-5.29, -4.64]}}, "top_of_the_path": {"height_A": 3.16, "nearest_neighbours_A": {"Te": [2.55, 2.56, 3.0]}, "guest_hirshfeld_moment_muB": 2.96, "guest_bader_charge_e": 0.95, "largest_move_of_a_sheet_atom_A": 0.65, "cell_moment_muB": {"r²SCAN+rVV10": 5.0, "HSE06+rVV10": 5.0, "rev-vdW-DF2": 3.0, "RPBE": 5.0}, "highest_filled_and_lowest_empty_level_from_the_upper_vacuum_eV": {"r²SCAN+rVV10": [-4.52, -4.22], "HSE06+rVV10": [-4.8, -4.15]}, "energy_of_bending_the_sheet_alone_eV": 0.77}, "path": {"about": "From above to below, in r²SCAN+rVV10, without the finer mesh. Energies count from the landing from above, and the images' include the smearing's entropy.", "steps": [{"minimum_eV": 0.0, "height_A": 3.25, "nearest_neighbours_A": {"Te": [2.6, 2.61, 2.73]}}, {"hop": "climbed", "top_eV": 0.08, "images_height_A": [3.25, 3.16, 2.93, 2.81, 1.44, 0.45, -0.0, -0.1, 0.0], "images_eV": [0.0, 0.08, -0.71, -0.96, -1.62, -4.57, -5.96, -4.26, -4.11], "images_cell_moment_muB": [5.0, 5.0, 5.0, 5.0, 5.0, 1.0, 1.0, 1.0, 3.0], "its_dips_relaxed": [{"minimum_eV": -5.96, "height_A": -0.0, "nearest_neighbours_A": {"Te": [2.67, 2.67, 2.7, 2.7, 2.7, 2.7]}}]}, {"minimum_eV": -4.11, "height_A": 0.0, "nearest_neighbours_A": {"Mo": [2.59, 2.59], "Te": [2.66, 2.66, 2.66, 2.66, 2.89, 2.89]}}, {"hop": "climbed", "top_eV": 0.08, "images_height_A": [0.0, 0.15, -0.03, -0.38, -1.72, -2.81, -2.93, -3.16, -3.25], "images_eV": [-4.11, -4.38, -5.93, -4.98, -1.05, -1.02, -0.72, 0.08, 0.0], "images_cell_moment_muB": [3.0, 1.0, 1.0, 1.0, 3.0, 3.0, 5.0, 5.0, 5.0], "its_dips_relaxed": [{"minimum_eV": -5.96, "height_A": -0.0, "nearest_neighbours_A": {"Te": [2.67, 2.67, 2.7, 2.7, 2.7, 2.7]}}]}, {"minimum_eV": 0.0, "height_A": -3.25, "nearest_neighbours_A": {"Te": [2.6, 2.61, 2.73]}}], "crosses_this_far_from_the_axis_A": 1.6}, "structures": {"about": "Cartesian positions in Å, from r²SCAN+rVV10, of the guest and of 24 of the sheet's atoms about its way.", "cell": [[15.928, 3.065, 0.0], [-10.619, 12.261, 0.0], [0.0, 0.0, 18.0]], "empty": ["Te 1.80 -1.00 1.67", "Te 1.80 -1.00 -1.67", "Mo -1.86 3.22 0.00", "Te 0.00 1.91 1.51", "Te 0.00 1.90 -1.51", "Mo 3.71 -0.03 0.00", "Mo 1.85 3.23 0.00", "Te 3.54 2.03 1.79", "Te 3.54 2.03 -1.79", "Te -3.57 -4.09 1.83", "Te -3.57 -4.09 -1.83", "Te -5.37 -1.05 1.85", "Te -5.37 -1.05 -1.85", "Mo -1.83 -3.14 0.00", "Te 0.00 -4.06 1.80", "Te 0.00 -4.06 -1.80", "Mo -3.72 -0.03 0.00", "Te -1.80 -1.00 1.67", "Te -1.80 -1.00 -1.67", "Te -3.55 2.03 1.79", "Te -3.55 2.03 -1.79", "Mo 1.83 -3.14 0.00", "Te 3.58 -4.09 1.83", "Te 3.57 -4.09 -1.83"], "landing_from_above": ["V -0.22 -1.73 3.23", "Te 2.12 -1.19 2.21", "Te 1.59 -0.92 -1.36", "Mo -1.77 3.22 -0.06", "Te -0.02 2.02 1.68", "Te -0.04 2.03 -1.71", "Mo 3.61 0.01 0.18", "Mo 1.82 3.11 0.08", "Te 3.55 2.09 1.91", "Te 3.50 1.98 -1.71", "Te -3.57 -4.05 1.77", "Te -3.62 -4.15 -1.93", "Te -5.33 -1.05 1.77", "Te -5.45 -1.06 -1.95", "Mo -1.93 -3.15 -0.14", "Te -0.04 -3.99 1.72", "Te 0.10 -4.03 -1.73", "Mo -3.75 -0.06 -0.15", "Te -1.58 -0.82 1.21", "Te -1.98 -1.12 -2.01", "Te -3.52 2.00 1.66", "Te -3.52 2.06 -1.85", "Mo 1.98 -3.11 0.13", "Te 3.65 -4.20 1.92", "Te 3.58 -4.07 -1.79"], "deepest_minimum": ["V 0.00 0.03 0.00", "Te 1.76 -1.01 1.76", "Te 1.76 -1.01 -1.76", "Mo -1.78 3.06 0.00", "Te 0.00 2.01 1.79", "Te 0.00 2.01 -1.79", "Mo 3.58 0.03 0.00", "Mo 1.78 3.05 0.00", "Te 3.55 2.05 1.81", "Te 3.55 2.05 -1.81", "Te -3.55 -4.09 1.82", "Te -3.55 -4.09 -1.82", "Te -5.31 -1.02 1.80", "Te -5.31 -1.02 -1.80", "Mo -1.82 -3.10 0.00", "Te 0.00 -4.08 1.79", "Te 0.00 -4.08 -1.79", "Mo -3.58 0.03 0.00", "Te -1.76 -1.01 1.76", "Te -1.76 -1.01 -1.76", "Te -3.55 2.05 1.81", "Te -3.55 2.05 -1.81", "Mo 1.82 -3.10 0.00", "Te 3.55 -4.09 1.82", "Te 3.55 -4.09 -1.82"], "top_of_the_path": ["V -0.16 -1.21 3.12", "Te 2.21 -1.19 2.13", "Te 1.63 -0.92 -1.35", "Mo -1.77 3.16 -0.03", "Te -0.01 1.98 1.81", "Te -0.04 1.99 -1.67", "Mo 3.67 0.02 0.15", "Mo 1.80 3.07 0.12", "Te 3.57 2.08 1.92", "Te 3.49 2.01 -1.70", "Te -3.58 -4.05 1.75", "Te -3.63 -4.18 -1.96", "Te -5.34 -1.04 1.74", "Te -5.46 -1.06 -1.99", "Mo -1.93 -3.20 -0.17", "Te -0.06 -3.89 1.79", "Te 0.11 -4.02 -1.75", "Mo -3.79 -0.02 -0.19", "Te -1.65 -0.84 1.07", "Te -2.03 -1.16 -2.06", "Te -3.54 1.99 1.68", "Te -3.52 2.10 -1.87", "Mo 1.96 -3.13 0.13", "Te 3.66 -4.19 1.92", "Te 3.59 -4.08 -1.78"]}, "run_times": ["relaxation with r²SCAN+rVV10 in our DFT code (3 atoms): 9 s on 8 vCPUs (AMD EPYC).", "starting structures, relaxed by the learned potential PET-MAD-S 1.6 (62 atoms): 40 s on 4 vCPUs (AMD EPYC).", "r²SCAN+rVV10 relaxations in our DFT code, with searches for lower electronic states, 29 runs (62 to 63 atoms): 270 to 5,388 s each on 16 vCPUs (AMD EPYC, AMD EPYC 9755, Intel Xeon).", "a search for resting places and paths, by the learned potential PET-MAD-S 1.6 (63 atoms): 155 s on 8 vCPUs (AMD EPYC).", "r²SCAN+rVV10 climbing elastic band in our DFT code, with a search for lower electronic states at its top, 2 runs (63 atoms): 3,568 to 4,841 s each on 16 vCPUs (AMD EPYC, Intel Xeon).", "single points in our DFT code, with searches for lower electronic states, by r²SCAN+rVV10, rev-vdW-DF2, RPBE, 5 runs (1 to 63 atoms): 73 to 6,078 s each on 16 vCPUs (AMD EPYC, AMD EPYC 9755, Intel Xeon).", "HSE06+rVV10 single point in our DFT code, started from r²SCAN+rVV10's, with searches for lower electronic states, 3 runs (63 atoms): 38 to 108 s each on one H100.", "single points in our DFT code, with searches for lower electronic states, by r²SCAN+rVV10 (62 atoms): 1,156 s on 16 vCPUs (Intel Xeon).", "HSE06+rVV10 single point in our DFT code, started from r²SCAN+rVV10's, with searches for lower electronic states, 2 runs (1 to 62 atoms): 24 to 86 s each on one H200.", "r²SCAN+rVV10 relaxation of the solid metal in our DFT code (1 atoms): 11 s on 8 vCPUs (AMD EPYC)."]}